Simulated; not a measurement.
{"material": "amorphous Sn₇₈Zn₁₅Ga₇ oxide", "nominal_atomic_percent": {"Ga": 2.49, "O": 64.48, "Sn": 27.71, "Zn": 5.33}, "how_its_cells_were_made": "The learned potential PET-MAD-S 1.6 cooled 6 melts of about 100 atoms (starting temperature 3200 to 3600 K) at 70 to 79 K/ps, with its pressure corrected to DFT's, to 45% of their starting temperature, and then to 300 K in a few ps. VASP, in r²SCAN+rVV10 without spin, then relaxed each glass's atoms and volume at 0 K. Springs kept the hot anions from pairing. So fast a quench leaves more disorder than a real glass has, and the composition may really crystallise or unmix.", "cell": "Number 4 of 6. One cell's values scatter about the glass's.", "atoms_in_the_cell": {"Ga": 2, "O": 64, "Sn": 28, "Zn": 5}, "structure": {"method": "A learned potential's quench, last relaxed in r²SCAN+rVV10 by our DFT code.", "cubic_cell_side_angstrom": 10.689, "positions_angstrom": {"Ga": [[5.84, 3.68, 4.32], [4.35, 9.05, 9.06]], "O": [[5.04, 3.65, 10.13], [6.93, 9.88, 6.4], [4.48, 3.7, 7.41], [6.19, 1.64, 8.37], [3.03, 1.84, 6.17], [4.8, 1.4, 0.62], [5.85, 7.69, 7.28], [8.74, 7.26, 8.48], [7.72, 1.09, 0.73], [9.77, 2.89, 3.63], [1.15, 10.35, 7.83], [5.42, 7.71, 4.53], [8.32, 7.35, 5.51], [10.13, 8.28, 3.04], [9.96, 4.83, 8.73], [7.1, 3.66, 0.91], [0.16, 6.34, 5.26], [5.86, 5.09, 2.98], [1.37, 3.35, 2.11], [5.17, 0.07, 4.73], [0.69, 7.17, 7.79], [9.46, 9.39, 6.8], [7.02, 2.34, 3.48], [3.01, 8.09, 8.23], [8.38, 8.84, 0.63], [2.06, 1.08, 0.72], [2.92, 1.77, 9.02], [0.86, 0.74, 4.35], [0.77, 5.74, 2.64], [0.69, 8.82, 5.14], [7.25, 7.64, 2.62], [4.81, 6.98, 1.21], [2.96, 6.47, 3.71], [3.32, 9.66, 10.42], [4.36, 6.0, 9.22], [8.54, 10.62, 4.1], [1.42, 4.0, 4.75], [3.1, 0.98, 3.0], [1.51, 6.41, 10.34], [6.94, 6.17, 0.05], [3.62, 4.31, 1.43], [8.52, 1.51, 6.41], [8.45, 10.41, 8.95], [10.49, 1.36, 9.5], [6.19, 2.5, 5.87], [9.09, 4.44, 6.15], [7.1, 4.97, 8.13], [3.41, 5.92, 6.6], [0.21, 9.47, 10.4], [8.16, 2.95, 9.21], [5.26, 9.41, 1.97], [2.56, 8.83, 2.59], [1.57, 3.73, 10.23], [9.61, 3.75, 0.73], [3.13, 9.17, 5.5], [0.18, 2.12, 6.99], [1.65, 4.41, 7.69], [6.28, 5.13, 5.56], [9.98, 1.01, 1.75], [6.12, 8.89, 9.62], [9.67, 6.29, 0.33], [3.98, 3.71, 4.39], [4.45, 10.27, 7.64], [8.65, 5.47, 3.29]], "Sn": [[8.5, 2.55, 2.04], [7.04, 6.39, 4.17], [9.94, 0.43, 7.73], [1.1, 1.43, 2.52], [5.09, 9.14, 5.98], [7.57, 8.81, 7.99], [0.54, 4.98, 0.76], [3.71, 10.58, 1.45], [10.17, 4.72, 4.32], [9.69, 6.21, 7.02], [8.36, 4.88, 10.04], [6.46, 2.16, 10.27], [5.31, 5.67, 7.44], [9.34, 8.98, 4.81], [2.9, 3.91, 6.17], [1.69, 8.75, 6.87], [4.27, 7.84, 2.93], [7.57, 3.19, 7.24], [3.27, 2.73, 0.06], [7.0, 0.82, 5.0], [5.47, 5.05, 0.93], [9.3, 10.57, 0.17], [4.35, 1.63, 7.63], [1.22, 7.59, 3.62], [0.45, 3.12, 8.67], [2.47, 6.13, 8.58], [6.52, 8.17, 0.79], [2.63, 4.53, 3.17]], "Zn": [[10.6, 7.66, 9.85], [9.02, 7.19, 1.9], [1.69, 10.66, 9.73], [10.16, 1.74, 5.17], [2.9, 0.43, 4.84]]}}, "density": {"method": "The volume that VASP's r²SCAN+rVV10 gave after the learned potential's quench.", "known_error": "It was 4% from the measured density (root mean square) in 45 oxide glasses and dense films.", "g_per_cm3": 6.55}, "thermal_conductivity": {"method": "Calculated by the harmonic theory of Allen and Feldman, in r²SCAN+rVV10 without spin, by our plane-wave PAW DFT code. That relaxed the cell's atoms again at its volume, to 0.003 eV/Å, and found its force constants by perturbation theory, at 500 eV and Γ. They were interpolated to 4×4×4 wavevectors, with the long-ranged forces of the Born charges. A mode's diffusivity sums its couplings to the others by the heat flux, and we gave that sum's delta function a Gaussian's standard deviation of 1.1 meV, which is four spacings of the lower half of the modes. The modes have Bose–Einstein statistics, and the structure is frozen at every temperature. Anharmonicity, the long free paths of sound waves, any electrons' heat and a film's interfaces are left out.", "known_error": "It usually reads low, and it failed its check on films. For about 55 bulk oxide glasses at room temperature, it gave a median 0.8 of the measured value, and 0.65 to 1.1 for eight in ten. About a quarter of those were measured as diffusivities, which we multiplied by our own heat capacities. For 19 oxide and nitride films the median was 0.8 too, but that range was 0.5 to 1.6, and it predicted the changes between one laboratory's films no better than assuming none. In–Zn and In–Ga–Zn oxides read 0.45 to 0.75, and no oxide of Hf or Zr could be checked. Other temperatures are nearly unchecked, and the cold values can be much lower still, as Si₃N₄'s was at 100 K.", "at_300_k_w_per_m_k": 0.805, "along_x_y_and_z_at_300_k_w_per_m_k": [0.849, 0.773, 0.791], "by_temperature_w_per_m_k": {"100 K": 0.419, "150 K": 0.567, "200 K": 0.674, "250 K": 0.75, "300 K": 0.805, "400 K": 0.872, "500 K": 0.909, "600 K": 0.931}}, "dielectric_response": {"method": "Perturbation theory in r²SCAN+rVV10 by our DFT code, on a shifted 2×2×2 mesh, with the ions' part from the harmonic modes at Γ. One soft mode can dominate that part in a cell.", "known_error": "These weren't themselves checked against measurements. In 356 oxide cells both constants were a median 2% above those of a method in VASP, whose static constant erred by about 25% against measured oxides. That one was 1.6 to 1.8 times too high for five of nine films with much La or Zr, and only 0.4 to 0.6 of the four highest measured constants, those of Nb₂O₅, SrTa₂O₆, LaLuO₃ and a bismuth borate.", "electronic_dielectric_constant": 4.32, "static_dielectric_constant": 15.4, "mean_born_charges_e": {"Ga": 3.1, "O": -2.07, "Sn": 4.11, "Zn": 2.29}}, "run_times": ["r²SCAN+rVV10 relaxation, perturbation theory with a field and Allen–Feldman sums in our DFT code (99 atoms): 648 s on 16 vCPUs (AMD EPYC)."]}